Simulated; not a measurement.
{"formula": "MoO3", "space_group": "Pnma", "property": "Seebeck coefficient against doping and temperature", "of": {"carriers": "holes"}, "method": {"name": "Boltzmann equation at a constant relaxation time, on r²SCAN's bands with spin–orbit coupling", "program": "The DFT code and BoltzTraP2 26.3.1", "known_error": "In our only tests with gaps over 1 eV in r²SCAN, on three oxides and TiCoSb, whose gaps reach 2.2 eV, it fell short of all 14 measured coefficients, typically by a third."}, "notes": ["BoltzTraP2 interpolated the bands from 469 k-points that symmetry leaves distinct, and misses further points near the edges by about 1 meV.", "Each mass is that of one parabolic band with as many holes and the same conductivity or Seebeck coefficient.", "The values without an axis are for grains of all orientations side by side.", "While one sign of carrier conducts, the coefficient depends on how the relaxation time changes with energy, and not on its length. The second set of values has scattering in proportion to the density of states, which in doped crystals missed measurements by more, nearly always falling short, and sometimes had the wrong sign.", "Doping only moves the Fermi level in the static crystal's bands, which is crude at 10²¹ per cm³. Phonon drag and polarons are left out, and whether the crystal can be so doped or so heated isn't calculated.", "The remaining notes are on the crystal's structure and ground state.", "A crystal with this formula and space group has been made, but this one began from another, predicted structure, and needn't have the same arrangement of atoms.", "The gap in r²SCAN is typically 20 to 30% too narrow, by our tests."], "caution": "Some of these results are doubtful; see the notes after them.", "structure": {"cell": {"a": 7.186, "b": 5.565, "c": 5.523}, "sites": [["Mo", "4c", 0.2592, 0.25, 0.167], ["O", "4c", 0.4968, 0.25, 0.3115], ["O", "8d", 0.2151, 0.5078, 0.4743]], "relaxed_in": "r²SCAN", "starting_structure": "a guess, made by putting other elements into another crystal's structure, and relaxing or resizing it with learned potentials"}, "values": {"net_doping_per_cm3": [1e+18, 1e+19, 1e+20, 1e+21], "seebeck_coefficient_microvolt_per_K": {"300 K": [733, 536, 344, 169], "600 K": [822, 624, 426, 231], "900 K": [862, 664, 465, 268]}, "seebeck_coefficient_with_scattering_by_density_of_states_microvolt_per_K": {"300 K": [603, 406, 223, 125], "600 K": [758, 560, 366, 192], "900 K": [819, 621, 424, 233]}, "seebeck_coefficient_by_axis_microvolt_per_K": {"a": {"300 K": [746, 548, 356, 182], "600 K": [829, 631, 433, 236], "900 K": [862, 663, 465, 266]}, "b": {"300 K": [718, 521, 330, 160], "600 K": [816, 618, 420, 227], "900 K": [861, 663, 465, 269]}, "c": {"300 K": [742, 544, 351, 169], "600 K": [824, 625, 427, 231], "900 K": [863, 664, 466, 269]}}, "conductivity_over_relaxation_time_1e18_per_ohm_m_s": {"300 K": [0.011, 0.11, 1.1, 10], "600 K": [0.011, 0.11, 1.1, 11], "900 K": [0.01, 0.1, 1.0, 10]}, "conductivity_over_relaxation_time_by_axis_1e18_per_ohm_m_s": {"a": {"300 K": [0.0076, 0.076, 0.77, 7.9], "600 K": [0.0084, 0.084, 0.84, 8.6], "900 K": [0.0084, 0.084, 0.84, 8.4]}, "b": {"300 K": [0.013, 0.13, 1.2, 12], "600 K": [0.012, 0.12, 1.2, 11], "900 K": [0.011, 0.11, 1.1, 11]}, "c": {"300 K": [0.011, 0.11, 1.1, 12], "600 K": [0.012, 0.12, 1.2, 12], "900 K": [0.012, 0.12, 1.2, 12]}}, "fermi_level_below_the_valence_band_top_eV": {"300 K": [-0.14, -0.08, -0.01, 0.06], "600 K": [-0.35, -0.23, -0.11, 0.03], "900 K": [-0.57, -0.4, -0.22, -0.03]}, "conductivity_mass_in_electron_masses": {"300 K": [2.7, 2.7, 2.7, 2.7], "600 K": [2.7, 2.7, 2.7, 2.7], "900 K": [2.7, 2.7, 2.7, 2.7]}, "seebeck_mass_in_electron_masses": {"300 K": [6.4, 6.4, 6.7, 7.3], "600 K": [6.4, 6.4, 6.4, 6.2], "900 K": [5.8, 5.8, 5.8, 5.6]}, "highest_power_factor_over_relaxation_time_1e10_W_per_m_K2_s": {"300 K": 30, "600 K": 56, "900 K": 74}, "doping_at_that_power_factor_per_cm3": {"300 K": 1e+21, "600 K": 1e+21, "900 K": 1e+21}, "seebeck_coefficient_at_that_power_factor_microvolt_per_K": {"300 K": 169, "600 K": 231, "900 K": 268}, "gap_of_these_bands_eV": 2.07}, "ground_state": {"method": "r²SCAN", "program": "dft", "energy_above_hull_meV_per_atom": 0, "magnetic_order": "none"}, "notes_on_the_results": {"notes": ["The bands have a gap of 2.07 eV, against a gap of 2.09 eV without spin–orbit coupling.", "Within 0.3 eV of their top, the valence bands have maxima at Γ (one valley), at the zone-boundary point k = (0, 0.5, 0.5) (one valley, 0.06 eV lower), at Γ (one valley, 0.20 eV lower) and at a point near k = (0.28, 0, 0) (2 valleys, 0.23 eV lower). Here k is in the reciprocal axes of the conventional cell. Valleys with a barrier of under 15 meV between them count as one.", "The highest power factor is sought among the dopings of 10¹⁷ to 10²¹ per cm³ that give the coefficient the carriers' own sign, and leave the Fermi level within 0.5 eV of the gap. At 300, 600 and 900 K it is still rising at one of those limits."]}, "run_times": {"this_property": ["r²SCAN+SOC single point with band energies, 3 runs (16 atoms, 48 k-points): from 9 s (bands at 45 k-points) to 46 s (bands at 244 k-points) on 16 vCPUs, summing to 85 s.", "BoltzTraP2, band interpolation and Boltzmann transport (16 atoms, 16 bands, 469 irreducible k-points): 9 s on 4 vCPUs (AMD EPYC).", "BoltzTraP2, band interpolation and search for valleys (16 atoms, 16 bands, 469 irreducible k-points): 4 s on 4 vCPUs (AMD EPYC).", "Together these used 24 vCPU-minutes."]}}